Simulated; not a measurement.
{"formula": "Ba2Zn4Sn3Ge", "space_group": "P-4m2", "property": "electric field gradients and quadrupole couplings", "method": {"name": "r²SCAN", "program": "dft", "known_error": "In our tests on 74 crystals, 83 quadrupole couplings of various elements lay typically 10% from the measured ones, and within 25% four times in five, though small ones can be far off."}, "notes": ["The gradients are for atoms at rest. Vzz is the tensor's principal value of largest size. A coupling is the size of eQVzz/h, for the isotope's tabulated quadrupole moment Q (Stone, IAEA, INDC(NDS)-0833, 2021). A site's number counts its element's sites in the structure's order.", "Spin–orbit coupling is left out, which can move the gradients at and beside Sn. In our tests it moved some heavy elements' by next to nothing, and Bi's in Bi₂Se₃ by over half."], "caution": "Some of these results are doubtful; see the notes after them.", "structure": {"cell": {"a": 4.698, "c": 11.174}, "sites": [["Ba", "2g", 0, 0.5, 0.2495], ["Zn", "1a", 0, 0, 0], ["Zn", "1b", 0.5, 0.5, 0], ["Zn", "2g", 0, 0.5, 0.6266], ["Sn", "1c", 0.5, 0.5, 0.5], ["Sn", "2g", 0, 0.5, 0.8687], ["Ge", "1d", 0, 0, 0.5]], "relaxed_in": "r²SCAN", "starting_structure": "a calculated one from the Alexandria database"}, "values": {"sites": {"Ba": {"Vzz_1e21_V_per_m2": 3.17, "asymmetry": 0.14, "isotope": "137Ba", "quadrupole_coupling_size_MHz": 18.1, "highest_NQR_line_MHz": 9.07}, "Zn1": {"Vzz_1e21_V_per_m2": -2.57, "asymmetry": 0.0, "Vzz_axis": "along c", "isotope": "67Zn", "quadrupole_coupling_size_MHz": 7.59, "highest_NQR_line_MHz": 2.28}, "Zn2": {"Vzz_1e21_V_per_m2": -2.66, "asymmetry": 0.0, "Vzz_axis": "along c", "isotope": "67Zn", "quadrupole_coupling_size_MHz": 7.83, "highest_NQR_line_MHz": 2.35}, "Zn3": {"Vzz_1e21_V_per_m2": -1.71, "asymmetry": 0.95, "Vzz_axis": "along c (towards a neighbouring Sn)", "isotope": "67Zn", "quadrupole_coupling_size_MHz": 5.06, "highest_NQR_line_MHz": 1.35}, "Sn1": {"Vzz_1e21_V_per_m2": -20.2, "asymmetry": 0.0}, "Sn2": {"Vzz_1e21_V_per_m2": 0.49, "asymmetry": 0.45}, "Ge": {"Vzz_1e21_V_per_m2": -14.2, "asymmetry": 0.0, "isotope": "73Ge", "quadrupole_coupling_size_MHz": 67.1, "highest_NQR_line_MHz": 11.2}}}, "ground_state": {"method": "r²SCAN", "program": "dft", "energy_above_hull_meV_per_atom": 18, "magnetic_order": "none"}, "notes_on_the_results": {"notes": ["At Ba, Sn1, Sn2 and Ge, a coarser mesh of k-points may change the gradient by up to a quarter, or by 0.04 × 10²¹ V/m² where it is small.", "Where the asymmetry is near 1, Vzz's sign and axis say little."]}, "run_times": {"this_property": ["r²SCAN single point with electric field gradients, 2 runs (10 atoms): 24 s (768 k-points) and 33 s (1,620 k-points) on 16 vCPUs (AMD EPYC)."]}}